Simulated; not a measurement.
{"formula": "MnIr5Ga4", "space_group": "P4/mmm", "property": "orbital make-up of the electronic states", "method": {"name": "r²SCAN, with Löwdin's projections of the states", "program": "our DFT code", "known_error": "In our tests on 61 crystals, our DFT code and VASP agreed within 0.05 eV on a centre and 1 point on a share nine times in ten, but another choice of orbitals often changes a share by 10 to 60% of itself, and typically moves a centre by 0.1 eV, or by 0.3 for an early metal's d and 0.7 for a metal's p."}, "notes": ["Our DFT code projects the states on free atoms' orbitals, made orthogonal by Löwdin's method, and our own script averages over energy, so counts and shares are approximate.", "A shell's centre is the mean energy of the middle 80% of its filled states, over all its element's atoms, and its marks are the means around their 10% and 90% points. Its count includes its share of the bonds, so a formally empty shell has one too.", "Energies are from the Fermi level, and states are counted down to −12 eV, or −17 for Ga 4s and Ga 4p. A shell may have gaps between its marks, so its centre is a mean and needn't be a level. Weight in a distant band can pull a mark far out, and the centre too.", "Densities of states are of both spins, and are converged to about 5%, except beside narrow peaks and in dips. Those at the Fermi level are averaged over about 0.1 eV, so beside a steep edge they take in its tail.", "The rest of the states lies in shells that aren't named, such as most elements' outer s, or in no orbital, as between the atoms. Most metals' empty p shells aren't projected on, so their neighbours' counts and shares take in part of that weight.", "These states are calculated without spin–orbit coupling, which would split Ir 5d.", "The remaining notes are on the crystal's structure and ground state.", "r²SCAN can give a metal moments that are too large, or that the real one lacks, and can choose the wrong order."], "structure": {"cell": {"a": 3.034, "c": 15.102}, "sites": [["Mn", "1a", 0, 0, 0], ["Ir", "1d", 0.5, 0.5, 0.5], ["Ir", "2h", 0.5, 0.5, 0.1043], ["Ir", "2h", 0.5, 0.5, 0.3017], ["Ga", "2g", 0, 0, 0.1974], ["Ga", "2g", 0, 0, 0.3994]], "relaxed_in": "r²SCAN", "starting_structure": "a calculated one from the Alexandria database"}, "values": {"filled_shells": {"Mn 3d": {"electrons_per_atom": 5.5, "centre_eV": -2.88, "lower_mark_eV": -5.1, "upper_mark_eV": -0.9}, "Ir 5d": {"electrons_per_atom": 8.1, "centre_eV": -3.46, "lower_mark_eV": -6.2, "upper_mark_eV": -1.4}, "Ga 4s": {"electrons_per_atom": 1.0, "centre_eV": -8.59, "lower_mark_eV": -11.2, "upper_mark_eV": -4.6}, "Ga 4p": {"electrons_per_atom": 2.2, "centre_eV": -5.4, "lower_mark_eV": -9.6, "upper_mark_eV": -2.0}}, "states_at_the_fermi_level_per_eV_per_atom": 0.17, "mean_states_per_eV_per_atom_in_ranges_from_the_fermi_level": {"−1.5 to 0 eV": 0.4, "−0.3 to 0 eV": 0.2, "0 to 0.3 eV": 0.18, "0 to 1.5 eV": 0.45}, "shares_at_the_fermi_level_percent": {"Ir 5d": 64, "Ga 4p": 11, "Mn 3d": 8, "Ga 4s": 7, "the rest": 9}, "states_at_the_fermi_level_per_eV_per_atom_of_its_element": {"Mn 3d": 0.15, "Ir 5d": 0.22, "Ga 4s": 0.032, "Ga 4p": 0.048}}, "ground_state": {"method": "r²SCAN", "program": "our DFT code", "energy_above_hull_meV_per_atom": 22, "magnetic_order": "antiferromagnetic"}, "notes_on_the_results": {"notes": ["Within 1.5 eV of the Fermi level the density of states, per eV and atom and averaged over about 0.1 eV, is highest (0.77) at the lower end of that range. Within 1.5 eV of the Fermi level it is lowest (0.17) at +0.05 eV."]}, "run_times": {"this_property": ["Our DFT code, r²SCAN single point with density of states (20 atoms, 432 k-points, 1,452-point k-mesh for the density of states, spin-polarised): 2.0 min on 16 vCPUs (AMD EPYC)."]}}